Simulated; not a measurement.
{"formula": "SrLaFeSnO6", "space_group": "Pc", "property": "phonon spectrum", "method": {"name": "harmonic phonons by finite displacements in r²SCAN+U", "program": "The DFT code for the forces and phonopy 4.13 for the interpolation, with our own scripts for the force constants and sums", "known_error": "In our tests of r²SCAN on magnetic insulators, mostly with a U, the highest optical frequency at Γ, without any longitudinal shift, was typically 1% from the measured one and at worst 35% (17 crystals), and the entropy, which lacks the spins' part, up to 22% too low (4)."}, "notes": ["The force constants are from frozen waves at 8 distinct wavevectors, on a superlattice that is at least 11 Å across.", "The LO–TO splitting is from Born charges and ε∞ found by perturbation theory with PBEsol+U, on the crystal as relaxed in PBEsol+U, with a U of 3.5 eV on Fe, so the longitudinal modes and the highest frequency are less sure than the rest.", "The optical frequencies at Γ are without the shift of the longitudinal modes.", "The sums over the modes are given whether or not the crystal survives to each temperature, and leave out anharmonicity, thermal expansion and the spins' part.", "An instability between the calculated wavevectors could be missed, as could a weak one to a uniform strain.", "The Debye temperature is that of a Debye spectrum with the same mean frequency, and can lie far from the usual one, which rests on the sound waves.", "The dispersion's lines are in the reciprocal axes of the conventional cell, and run from Γ up to the wave that doubles the primitive cell. A point with * is interpolated, which is least sure for the lowest branches, and can make a real mode imaginary. At ζ = 0 the longitudinal modes have their shift for that direction.", "Wavevectors q are in the reciprocal axes of the conventional cell.", "The values leave out spin–orbit coupling.", "The remaining notes are on the crystal's structure and ground state.", "In our tests on oxides, the gap in r²SCAN with a U missed measured ones by 0.5 eV on average, and was about as often too wide as too narrow.", "r²SCAN+U can choose the wrong magnetic order, or give one to a crystal that really has none."], "structure": {"cell": {"a": 5.644, "b": 5.68, "c": 9.771, "beta": 125.16}, "sites": [["Sr", "2a", 0, 0.2231, 0], ["La", "2a", 0.4846, 0.2874, 0.4993], ["Fe", "2a", 0.2445, 0.2481, 0.7504], ["Sn", "2a", 0.7441, 0.2466, 0.2498], ["O", "2a", 0.0064, 0.4708, 0.7877], ["O", "2a", 0.0783, 0.0371, 0.292], ["O", "2a", 0.4264, 0.4731, 0.2117], ["O", "2a", 0.4906, 0.0421, 0.7078], ["O", "2a", 0.5586, 0.2707, 0.9974], ["O", "2a", 0.9128, 0.236, 0.5016]], "relaxed_in": "r²SCAN+U (U = 2.5 eV on Fe)", "starting_structure": "a calculated one from the Materials Project"}, "values": {"has_imaginary_modes": false, "highest_frequency_cm-1": 703, "optical_frequencies_at_gamma_cm-1": [89, 90, 105, 108, 121, 128, 135, 142, 145, 146, 148, 153, 155, 163, 166, 167, 173, 183, 222, 232, 240, 247, 249, 252, 261, 277, 279, 281, 282, 289, 292, 296, 310, 316, 317, 327, 334, 336, 385, 392, 392, 401, 408, 442, 467, 468, 472, 490, 551, 555, 561, 570, 571, 584, 643, 681, 702], "highest_longitudinal_frequency_at_gamma_cm-1": 703, "frequencies_at_zone_boundary_cm-1": {"q = (0, 0, 1/2)": [68, 68, 70, 70, 108, 108, 116, 116, 122, 122, 131, 131, 142, 142, 159, 159, 177, 177, 187, 187, 198, 198, 231, 231, 251, 251, 257, 257, 276, 276, 281, 281, 296, 296, 303, 303, 323, 323, 330, 330, 385, 385, 399, 399, 428, 428, 465, 465, 477, 477, 506, 506, 558, 558, 577, 577, 655, 655, 697, 697], "q = (1/2, 1/2, 1/2)": [73, 73, 89, 89, 94, 94, 113, 113, 116, 116, 140, 140, 146, 146, 155, 155, 173, 173, 200, 200, 225, 225, 229, 229, 249, 249, 258, 258, 275, 275, 284, 284, 297, 297, 325, 325, 332, 332, 340, 340, 368, 368, 378, 378, 442, 442, 470, 470, 494, 494, 552, 552, 565, 565, 567, 567, 642, 642, 680, 680], "q = (1/2, 0, 1/2)": [75, 75, 86, 86, 94, 94, 112, 112, 118, 118, 138, 138, 151, 151, 169, 169, 183, 183, 197, 197, 202, 202, 215, 215, 243, 243, 259, 259, 270, 270, 276, 276, 300, 300, 307, 307, 325, 325, 350, 350, 362, 362, 373, 373, 453, 453, 484, 484, 494, 494, 505, 505, 540, 540, 564, 564, 673, 673, 693, 693], "q = (1/2, 0, 0)": [76, 81, 83, 89, 94, 94, 103, 107, 117, 120, 124, 125, 161, 165, 173, 183, 185, 188, 197, 205, 208, 210, 218, 222, 226, 232, 244, 252, 266, 271, 274, 286, 291, 291, 312, 314, 333, 334, 335, 337, 361, 365, 371, 375, 454, 458, 480, 485, 492, 501, 503, 509, 538, 539, 545, 552, 680, 682, 696, 698], "q = (0, 1/2, 1/2)": [76, 76, 84, 84, 90, 90, 105, 105, 118, 118, 128, 128, 169, 169, 188, 188, 190, 190, 199, 199, 208, 208, 238, 238, 247, 247, 255, 255, 264, 264, 270, 270, 293, 293, 312, 312, 343, 343, 346, 346, 366, 366, 377, 377, 434, 434, 468, 468, 500, 500, 510, 510, 544, 544, 552, 552, 677, 677, 696, 696], "q = (0, 1/2, 0)": [81, 81, 86, 90, 94, 97, 112, 114, 115, 118, 128, 136, 146, 152, 182, 183, 186, 188, 197, 198, 201, 206, 236, 242, 246, 246, 252, 259, 270, 277, 286, 287, 289, 302, 309, 312, 312, 329, 343, 359, 367, 370, 384, 385, 421, 445, 462, 475, 493, 494, 513, 516, 550, 551, 562, 563, 668, 671, 687, 693], "q = (1/2, 1/2, 0)": [86, 88, 89, 90, 92, 93, 103, 106, 116, 116, 122, 129, 161, 162, 162, 164, 195, 196, 200, 206, 208, 209, 221, 226, 246, 248, 257, 257, 279, 280, 285, 288, 303, 305, 319, 320, 324, 330, 342, 348, 357, 364, 368, 374, 448, 451, 480, 482, 498, 498, 521, 523, 559, 560, 565, 565, 662, 662, 679, 681]}, "dispersion_cm-1": {"(ζ, 0, 0)": {"ζ = 0": [0, 0, 0, 89, 90, 105, 109, 121, 129, 137, 142, 145, 146, 148, 155, 155, 166, 167, 173, 175, 183, 222, 232, 240, 247, 250, 260, 272, 279, 281, 282, 289, 290, 294, 296, 310, 316, 319, 334, 335, 385, 392, 392, 401, 408, 442, 466, 468, 469, 472, 490, 551, 555, 561, 571, 574, 643, 657, 681, 702], "ζ = 1/4*": [52, 58, 85, 85, 101, 101, 108, 111, 125, 126, 132, 134, 153, 156, 156, 167, 169, 175, 177, 188, 196, 218, 219, 234, 240, 257, 260, 265, 268, 273, 280, 286, 287, 293, 303, 313, 317, 327, 334, 335, 369, 373, 383, 392, 434, 449, 475, 475, 479, 487, 492, 537, 549, 550, 553, 564, 666, 668, 688, 701], "ζ = 1/2": [76, 81, 83, 89, 94, 94, 103, 107, 117, 120, 124, 125, 161, 165, 173, 183, 185, 188, 197, 205, 208, 210, 218, 222, 226, 232, 244, 252, 266, 271, 274, 286, 291, 291, 312, 314, 333, 334, 335, 337, 361, 365, 371, 375, 454, 458, 480, 485, 492, 501, 503, 509, 538, 539, 545, 552, 680, 682, 696, 698]}, "(0, ζ, 0)": {"ζ = 0": [0, 0, 0, 89, 91, 105, 108, 122, 128, 135, 143, 145, 148, 149, 153, 163, 163, 167, 172, 174, 183, 224, 232, 242, 249, 252, 257, 261, 277, 281, 281, 287, 292, 296, 310, 316, 317, 327, 334, 336, 381, 390, 392, 401, 408, 429, 445, 467, 469, 472, 492, 552, 555, 570, 571, 584, 643, 652, 681, 702], "ζ = 1/4*": [47, 54, 72, 94, 99, 101, 110, 116, 122, 127, 130, 137, 151, 154, 163, 172, 174, 175, 179, 190, 193, 216, 228, 242, 251, 258, 262, 265, 270, 277, 281, 285, 293, 298, 308, 314, 316, 327, 333, 354, 364, 381, 394, 397, 410, 440, 453, 468, 484, 490, 492, 530, 556, 563, 568, 573, 658, 660, 681, 700], "ζ = 1/2": [81, 81, 86, 90, 94, 97, 112, 114, 115, 118, 128, 136, 146, 152, 182, 183, 186, 188, 197, 198, 201, 206, 236, 242, 246, 246, 252, 259, 270, 277, 286, 287, 289, 302, 309, 312, 312, 329, 343, 359, 367, 370, 384, 385, 421, 445, 462, 475, 493, 494, 513, 516, 550, 551, 562, 563, 668, 671, 687, 693]}, "(0, 0, ζ)": {"ζ = 0": [0, 0, 0, 89, 90, 105, 108, 121, 128, 139, 142, 146, 146, 148, 155, 162, 166, 167, 171, 173, 183, 222, 234, 240, 247, 249, 260, 276, 279, 281, 282, 285, 289, 294, 298, 310, 316, 327, 334, 336, 385, 392, 392, 400, 408, 442, 448, 467, 468, 472, 490, 551, 555, 561, 571, 584, 643, 654, 681, 703], "ζ = 1/4*": [38, 39, 65, 85, 89, 103, 110, 119, 121, 136, 136, 143, 145, 149, 156, 162, 169, 172, 178, 182, 188, 218, 222, 244, 245, 249, 258, 272, 277, 278, 281, 285, 292, 292, 300, 308, 319, 326, 332, 334, 386, 388, 391, 406, 412, 439, 455, 467, 472, 479, 486, 537, 556, 561, 572, 582, 648, 655, 687, 702], "ζ = 1/2": [68, 68, 70, 70, 108, 108, 116, 116, 122, 122, 131, 131, 142, 142, 159, 159, 177, 177, 187, 187, 198, 198, 231, 231, 251, 251, 257, 257, 276, 276, 281, 281, 296, 296, 303, 303, 323, 323, 330, 330, 385, 385, 399, 399, 428, 428, 465, 465, 477, 477, 506, 506, 558, 558, 577, 577, 655, 655, 697, 697]}}, "density_of_states": {"bin_width_cm-1": 40, "percent_of_modes": [0, 3, 12, 8, 11, 7, 10, 10, 7, 6, 1, 5, 5, 5, 3, 0, 3, 3]}, "mean_frequency_cm-1": 308, "mean_frequency_by_element_cm-1": {"Sr": 140, "La": 126, "Fe": 248, "Sn": 221, "O": 390}, "debye_temperature_of_the_mean_frequency_K": 590, "widest_gap_cm-1": 58, "branch_groups": [{"branches": 56, "range_cm-1": [0, 584], "kinetic_energy_percent": {"O": 57, "La": 11, "Sr": 11, "Fe": 11, "Sn": 11}}, {"branches": 4, "range_cm-1": [642, 703], "kinetic_energy_percent": {"O": 96}}], "zero_point_energy_meV_per_atom": 57.2, "vibrational_free_energy_meV_per_atom": {"50 K": 57, "100 K": 55, "200 K": 45, "298 K": 26, "600 K": -70, "1000 K": -253}, "vibrational_entropy_J_per_K_mol_atoms": {"50 K": 1.4, "100 K": 5.6, "200 K": 14.7, "298 K": 22.1, "600 K": 37.6, "1000 K": 49.9}, "isochoric_heat_capacity_J_per_K_mol_atoms": {"50 K": 3.4, "100 K": 9.2, "200 K": 16.8, "298 K": 20.3, "600 K": 23.6, "1000 K": 24.4}, "isochoric_specific_heat_at_298_K_J_per_g_K": 0.408, "mean_on_site_force_constant_N_per_m": {"Sr": 120, "La": 173, "Fe": 228, "Sn": 438, "O": 167}, "rms_displacement_along_one_axis_at_298_K_Å": {"Sr": 0.08, "La": 0.074, "Fe": 0.063, "Sn": 0.055, "O": 0.085}, "rms_displacement_along_one_axis_at_0_K_Å": {"Sr": 0.04, "La": 0.034, "Fe": 0.038, "Sn": 0.029, "O": 0.058}, "rms_displacement_by_axis_at_298_K_Å": {"Sr": {"a": 0.078, "b": 0.082, "c": 0.079}, "La": {"a": 0.073, "b": 0.077, "c": 0.074}, "Fe": {"a": 0.063, "b": 0.063, "c": 0.063}, "Sn": {"a": 0.055, "b": 0.055, "c": 0.055}, "O": {"a": 0.082, "b": 0.087, "c": 0.084}}}, "ground_state": {"method": "r²SCAN+U", "program": "dft", "energy_above_hull_meV_per_atom": 24, "magnetic_order": "antiferromagnetic"}, "notes_on_the_results": {"notes": ["The zone's boundary is listed only where a wave doubles the cell. The softest mode there has 42% of its kinetic energy on La, 20% on Sr, 17% on Sn and 13% on O, and moves the atoms mostly along b. La moves furthest.", "The forces are those of its calculated antiferromagnetic order at 0 K."]}, "run_times": {"this_property": ["r²SCAN+U single point, 273 runs (spin-polarised): from 17 s (40 atoms, 32 k-points) to 2.8 min (80 atoms, 16 k-points) on 16 vCPUs, summing to 5.3 h.", "PBEsol+U single point, 2 runs (40 atoms, spin-polarised): 37 s (16 k-points) and 4.2 min (75 k-points) on 4 vCPUs.", "PBEsol+U relaxation (40 atoms, 16 k-points, spin-polarised, 5 steps): 49 s on 4 vCPUs (AMD EPYC 9R45).", "PBEsol+U single point with band energies (40 atoms, 75 k-points, bands at 69 k-points, spin-polarised): 1.7 min on 16 vCPUs (AMD EPYC).", "PBEsol+U single point with band energies (40 atoms, 75 k-points, bands at 45 k-points, spin-polarised): 6.0 min on 4 vCPUs (AMD EPYC 9R14).", "PBEsol+U DFPT permittivity and Born charges with their ground state (40 atoms, 32 k-points, 32-point k-mesh for the field's response in a reduced basis, spin-polarised): 6.8 min on one H100 GPU.", "phonopy, phonon spectrum and thermal properties from given force constants (20 atoms): 6 s on 4 vCPUs (AMD EPYC).", "phonopy, phonon density of states from given force constants (20 atoms): 3 s on 4 vCPUs (AMD EPYC).", "phonopy, phonon dispersion from given force constants (20 atoms): 1 s on 4 vCPUs (AMD EPYC).", "Together these used 85 vCPU-hours and 6.8 min of an H100."]}}